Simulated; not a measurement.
{"formula": "MnSn3Br8", "space_group": "R-3m", "property": "band gap", "method": {"name": "HSE06, without phonons or spin–orbit coupling, but for the values that name the coupling", "program": "dft", "known_error": "We have no test on such magnets, and in our tests on 44 magnetic insulators of 3d metals HSE06 missed the measured gap by 0.7 eV on average."}, "notes": ["Whether the gap is direct is judged in the zone of the magnetic cell, which is twice as large as the crystal's primitive cell and folds its bands.", "Excitations within a partly filled d shell can absorb light far below this gap.", "That is with the moments along c, and is only an estimate, since a magnet's band edges may be other states in the two methods.", "The remaining notes are on the crystal's structure and ground state.", "r²SCAN+U+rVV10 can choose the wrong magnetic order, or give one to a crystal that really has none."], "structure": {"cell": {"a": 8.438, "c": 18.927}, "sites": [["Mn", "3a", 0, 0, 0], ["Sn", "9e", 0.5, 0, 0], ["Br", "6c", 0, 0, 0.2441], ["Br", "18h", 0.1525, 0.8475, 0.0831]], "relaxed_in": "r²SCAN+U+rVV10 (U = 1.7 eV on Mn)", "starting_structure": "a calculated one from the Alexandria database"}, "values": {"band_gap_eV": 3.01, "gap_type": "indirect", "least_direct_gap_eV": 3.05, "band_gap_with_spin_orbit_eV": 2.96, "sizes_of_the_largest_moments_within_atomic_spheres_μB": {"Mn": 4.58}}, "ground_state": {"method": "r²SCAN+U+rVV10", "program": "dft", "energy_above_hull_meV_per_atom": 49, "band_gap_eV": 2.52, "band_gap_with_spin_orbit_eV": 2.47, "magnetic_order": "antiferromagnetic"}, "notes_on_the_results": {"notes": ["The gap with spin–orbit coupling is HSE06's, less the 0.05 eV that the coupling takes from the gap in r²SCAN+U+rVV10 on this structure.", "The remaining notes are on the crystal's structure and ground state.", "The spins lie 8.0 Å or more apart and hardly couple, so they would be paramagnetic at all but the lowest temperatures."]}, "run_times": {"this_property": ["HSE06 single point with band energies (24 atoms, 12 k-points, bands at 7 k-points, spin-polarised): 41 s on 32 vCPUs (AMD EPYC).", "PBEsol+U single point (24 atoms, 4 k-points, spin-polarised): 11 s on 4 vCPUs (Intel Xeon).", "HSE06 single point (24 atoms, 12 k-points, spin-polarised): 31 s on 32 vCPUs (Intel Xeon).", "Together these used 39 vCPU-minutes."]}}